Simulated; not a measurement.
{"formula": "C2H4Ba2F2O6S2", "space_group": "P2_1/c", "property": "band gap", "method": {"name": "HSE06, without phonons or spin–orbit coupling, but for the values that name the coupling", "program": "dft"}, "notes": ["HSE06's band edges were sought on its k-mesh, at points where the ground state's bands lie at or near their edges, and where its own levels pointed to a narrower gap. So a place that symmetry doesn't fix is usually taken from those bands, and is only rough.", "Coordinates of k are in the reciprocal axes of the conventional cell."], "structure": {"cell": {"a": 10.692, "b": 6.62, "c": 6.8, "beta": 106.33}, "sites": [["Ba", "4e", 0.1156, 0.0289, 0.2841], ["H", "4e", 0.4334, 0.5462, 0.6692], ["H", "4e", 0.4404, 0.196, 0.0586], ["C", "4e", 0.441, 0.0337, 0.0326], ["O", "4e", 0.1853, 0.0408, 0.9124], ["O", "4e", 0.2987, 0.7414, 0.3039], ["O", "4e", 0.2991, 0.0958, 0.6576], ["S", "4e", 0.2956, 0.524, 0.3375], ["F", "4e", 0.0176, 0.7264, 0.0052]], "relaxed_in": "r²SCAN+rVV10", "starting_structure": "a measured one from the Crystallography Open Database"}, "values": {"band_gap_eV": 7.83, "gap_type": "indirect", "valence_top_at": "near k = (0.26, 0.46, 0.03)", "conduction_bottom_at": "Γ", "least_direct_gap_eV": 7.91, "least_direct_gap_at": "Γ", "band_gap_with_spin_orbit_eV": 7.83}, "ground_state": {"method": "r²SCAN+rVV10", "program": "dft", "energy_above_hull_meV_per_atom": 105, "band_gap_eV": 6.56, "magnetic_order": "none"}, "notes_on_the_results": {"notes": ["Spin–orbit coupling doesn't change the gap in r²SCAN on this structure, and so is taken not to change HSE06's."], "on_the_method": {"known_error": "In our tests on 19 crystals other than halides to which it gave over 6 eV, HSE06 missed the measured gap, mostly an edge of absorption, by 0.65 eV on average, and was usually too narrow."}}, "run_times": {"this_property": ["HSE06 single point with band energies (36 atoms, 12 k-points, bands at 7 k-points): 35 s on 16 vCPUs (AMD EPYC).", "r²SCAN single point (36 atoms, 24 k-points): 18 s on 4 vCPUs (AMD EPYC).", "r²SCAN single point (36 atoms, 90 k-points): 16 s on 16 vCPUs (AMD EPYC).", "r²SCAN single point with band energies, 2 runs (36 atoms, 24 k-points): 10 s (bands at 21 k-points) and 20 s (bands at 74 k-points) on 16 vCPUs (AMD EPYC).", "r²SCAN+SOC single point with band energies (36 atoms, 24 k-points, with a search for the band edges over many further k-points): 40 s on 16 vCPUs (AMD EPYC).", "Together these used 33 vCPU-minutes.", "Of these, the runs added for a study of the band edges with spin–orbit coupling (methods run: r²SCAN, r²SCAN+SOC) used 24 vCPU-minutes.", "A calculation may also rest on runs that weren't added for it."]}}